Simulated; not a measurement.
{"formula": "AgCd2InSe4", "space_group": "I-42m", "property": "orbital make-up of the electronic states", "method": {"name": "r²SCAN+rVV10, with Löwdin's projections of the states", "program": "our DFT code", "known_error": "In our tests on 61 crystals, our DFT code and VASP agreed within 0.05 eV on a centre and 1 point on a share nine times in ten, but another choice of orbitals often changes a share by 10 to 60% of itself, and typically moves a centre by 0.1 eV, or by 0.3 for an early metal's d and 0.7 for a metal's p."}, "notes": ["Our DFT code projects the states on free atoms' orbitals, made orthogonal by Löwdin's method, and our own script averages over energy, so counts and shares are approximate.", "A shell's centre is the mean energy of the middle 80% of its filled states, over all its element's atoms, and its marks are the means around their 10% and 90% points. Its count includes its share of the bonds, so a formally empty shell has one too.", "In our tests against measurement (in arXiv:1505.05245 and arXiv:2007.11150), r²SCAN put the d states of Zn and Cd 1.6 to 3.2 eV too high.", "Energies are from the valence-band top, and states are counted down to −12 eV, or −17 for Cd 4d, In 5s, In 5p and Se 4p. A shell may have gaps between its marks, so its centre is a mean and needn't be a level. Weight in a distant band can pull a mark far out, and the centre too.", "The shares of the highest filled and the lowest empty state are means over any states that are degenerate with them. Those within 0.3 eV can differ, since a flatter band nearby can outweigh that state.", "These states are calculated without spin–orbit coupling, which would split In 5p and Se 4p.", "The remaining notes are on the crystal's structure and ground state.", "r²SCAN+rVV10 puts Cu's and Ag's filled d levels too high, so such a compound's gap is typically 0.6 to 1.1 eV too narrow, and can close."], "caution": "Some of these results are doubtful; see the notes after them.", "values": {"filled_shells": {"Ag 4d": {"electrons_per_atom": 9.9, "centre_eV": -2.96, "lower_mark_eV": -3.9, "upper_mark_eV": -1.0}, "Cd 4d": {"electrons_per_atom": 10.0, "centre_eV": -8.19, "lower_mark_eV": -8.4, "upper_mark_eV": -8.0}, "In 5s": {"electrons_per_atom": 1.0, "centre_eV": -6.4, "lower_mark_eV": -13.2, "upper_mark_eV": -3.9}, "In 5p": {"electrons_per_atom": 1.6, "centre_eV": null, "lower_mark_eV": null, "upper_mark_eV": -1.7}, "Se 4p": {"electrons_per_atom": 4.9, "centre_eV": -2.47, "lower_mark_eV": -4.9, "upper_mark_eV": -0.7}}, "shares_within_0.3_eV_of_the_valence_band_top_percent": {"Se 4p": 78, "Ag 4d": 17, "Cd 4d": 2, "the rest": 3}, "shares_within_0.3_eV_of_the_conduction_band_bottom_percent": {"Se 4p": 16, "In 5s": 15, "Ag 4d": 1, "the rest": 68}, "shares_of_the_highest_filled_state_percent": {"Se 4p": 80, "Ag 4d": 16, "Cd 4d": 2, "the rest": 2}, "shares_of_the_lowest_empty_state_percent": {"In 5s": 16, "Se 4p": 5, "the rest": 78}}, "structure": {"cell": {"a": 6.115, "c": 11.983}, "sites": [["Ag", "2a", 0, 0, 0], ["Cd", "4d", 0, 0.5, 0.25], ["In", "2b", 0, 0, 0.5], ["Se", "8i", 0.2468, 0.2468, 0.3769]], "relaxed_in": "r²SCAN+rVV10", "starting_structure": "a calculated one from the Alexandria database"}, "ground_state": {"method": "r²SCAN+rVV10", "program": "our DFT code", "energy_above_hull_meV_per_atom": 1, "magnetic_order": "none"}, "notes_on_the_results": {"notes": ["Part of In 5p lies far down, among the s bands, which pull its lower mark down to −12.7 eV, and can pull its centre too, which comes out at −5.60 eV, so neither is given as a value.", "At the conduction-band bottom the band is so light that few k-points lie near it, so the shares within 0.3 eV of it may be off by 10 points.", "The rest of the states lies in shells that aren't named, such as most elements' outer s, or in no orbital, as between the atoms. At the conduction-band bottom it is so large that the named shells are a poor description. Most metals' empty p shells aren't projected on, so their neighbours' counts and shares take in part of that weight."]}, "run_times": {"this_property": ["Our DFT code, r²SCAN+rVV10 single point with density of states (8 atoms, 6×6×6 k-mesh, 10×10×10 k-mesh for the density of states): 14 s on 16 vCPUs (AMD EPYC)."]}}